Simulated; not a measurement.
{"formula": "Rb3La2PuSe6", "space_group": "C2/m", "property": "Bader charges", "method": {"name": "r²SCAN+rVV10, with Bader's analysis of the density", "program": "our DFT code", "known_error": "In our tests on over 100 crystals, our DFT code's and VASP's mean charges of an element differed by 0.01 e in the median, and by about 0.3 e at most, in perchlorates, where our DFT code's match a calculation with all the electrons."}, "notes": ["A Bader charge is not an oxidation state: in a salt it's usually smaller, and in an alloy it also counts how the atoms share the space.", "Our own script averages the atoms' charges, and gives any maximum of the density on a bond between two like atoms of a non-metal or metalloid to those atoms.", "The values leave out spin–orbit coupling.", "The remaining notes are on the crystal's structure and ground state.", "A partly filled 5f shell has several states in r²SCAN, and a calculation can end in one that is up to 0.1 eV per atom above the lowest, with another gap and another ranking of the magnetic orders.", "r²SCAN puts the filled 5f levels of plutonium too high and the empty ones too low, so the real gap may be much wider than r²SCAN's.", "With spin–orbit coupling a gap in r²SCAN+rVV10 is usually too narrow, so it needn't be nearer the real one than the gap without.", "r²SCAN+rVV10 can choose the wrong magnetic order, or give one to a crystal that really has none."], "caution": "The crystal's structure or ground state is in some doubt; see the notes after the results.", "structure": {"cell": {"a": 7.636, "b": 13.184, "c": 8.271, "beta": 107.92}, "sites": [["Rb", "2a", 0, 0, 0], ["Rb", "4g", 0, 0.3319, 0], ["La", "4h", 0, 0.1665, 0.5], ["Pu", "2d", 0, 0.5, 0.5], ["Se", "4i", 0.2407, 0, 0.7035], ["Se", "8j", 0.2312, 0.3367, 0.7028]], "relaxed_in": "r²SCAN+rVV10", "starting_structure": "a calculated one from the Alexandria database"}, "values": {"mean_charges_e": {"Rb": 0.79, "La": 1.86, "Pu": 1.76, "Se": -1.31}, "mean_basin_volumes_Å3": {"Rb": 29.0, "La": 22.4, "Pu": 22.2, "Se": 40.4}}, "ground_state": {"method": "r²SCAN+rVV10", "program": "our DFT code", "energy_above_hull_meV_per_atom": 1, "magnetic_order": "ferromagnetic", "kind_of_order_is_decided_in_this_method": false}, "notes_on_the_results": {"notes": ["The remaining notes are on the crystal's structure and ground state.", "The ground state's moments on plutonium are the spins alone, without the orbital moments that spin–orbit coupling brings. The real moments on plutonium, and their order, may be quite different, or they may vanish.", "The magnetic order is undecided, since the lowest states are too close to rank with confidence."]}, "run_times": {"this_property": ["Our DFT code, r²SCAN+rVV10 single point with Bader charges (12 atoms, 128 k-points, spin-polarised): 2.3 min on 16 vCPUs (Intel Xeon)."]}}